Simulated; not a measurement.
{"formula": "Sr6MgW4O18", "space_group": "P1", "property": "orbital make-up of the electronic states", "method": {"name": "r²SCAN+U (U = 3 eV on W), with Löwdin's projections of the states", "program": "our DFT code", "known_error": "In our tests on eleven compounds of Cr to Ni, VASP's U, which acts on other orbitals than our DFT code's, gave the d states 1 to 9 points more of the valence edge, in one made the lowest empty state another band's, and moved the d states' centre up by up to 0.4 eV and the anion's p down by up to 0.6 in the five where those were compared, while another choice of orbitals often changes a share by 10 to 60% of itself."}, "notes": ["Our DFT code projects the states on free atoms' orbitals, made orthogonal by Löwdin's method, and our own script averages over energy, so counts and shares are approximate.", "A shell's centre is the mean energy of the middle 80% of its filled states, over all its element's atoms, and its marks are the means around their 10% and 90% points. Its count includes its share of the bonds, so a formally empty shell has one too.", "What a shell has below the lowest energy that is counted, as in the 2s bands of N, O and F, is left out, so its count can be short.", "Energies are from the valence-band top, and states are counted down to −12 eV. A shell may have gaps between its marks, so its centre is a mean and needn't be a level. Weight in a distant band can pull a mark far out, and the centre too.", "The U lowers the filled states of the shell that it acts on and raises the empty ones, so these figures depend on its size.", "The shares of the highest filled and the lowest empty state are means over any states that are degenerate with them. Those within 0.3 eV can differ, since a flatter band nearby can outweigh that state.", "The rest of the states lies in shells that aren't named, such as most elements' outer s, or in no orbital, as between the atoms. Most metals' empty p shells aren't projected on, so their neighbours' counts and shares take in part of that weight.", "The empty d shell of Sr is projected on for the shares, and not for the counts.", "The d shell of Sr is wide enough to take in part of the neighbours' states, so its weight in the filled states can be too high.", "These states are calculated without spin–orbit coupling, which would split W 5d.", "The remaining notes are on the crystal's structure and ground state.", "A U works against bonds between atoms of Mo or W, and favours moments in their place. There are such bonds in this crystal, whose energy above the hull may therefore be much too high, unless the competing phases have them too.", "In our tests on oxides, the gap in r²SCAN with a U missed measured ones by 0.5 eV on average, and was about as often too wide as too narrow.", "With spin–orbit coupling a gap in r²SCAN+U is usually too narrow, so it needn't be nearer the real one than the gap without."], "caution": "The crystal's structure or ground state is in some doubt; see the notes after the results.", "structure": {"cell": {"a": 6.977, "b": 6.936, "c": 8.884, "alpha": 78.72, "beta": 80.02, "gamma": 86.72}, "sites": [["Sr", "1a", 0, 0, 0], ["Sr", "1a", 0.0637, 0.8997, 0.4338], ["Sr", "1a", 0.2715, 0.4899, 0.2417], ["Sr", "1a", 0.4422, 0.1686, 0.6821], ["Sr", "1a", 0.5749, 0.6673, 0.5469], ["Sr", "1a", 0.6758, 0.4129, 0.9401], ["Mg", "1a", 0.7871, 0.553, 0.2281], ["W", "1a", 0.1397, 0.6142, 0.8136], ["W", "1a", 0.5127, 0.9273, 0.1339], ["W", "1a", 0.6306, 0.1252, 0.3152], ["W", "1a", 0.9932, 0.4019, 0.5971], ["O", "1a", 0.0196, 0.6027, 0.0147], ["O", "1a", 0.0611, 0.3166, 0.808], ["O", "1a", 0.1238, 0.2088, 0.5154], ["O", "1a", 0.2197, 0.5712, 0.5735], ["O", "1a", 0.2153, 0.8664, 0.7653], ["O", "1a", 0.2429, 0.8728, 0.1545], ["O", "1a", 0.3804, 0.4973, 0.823], ["O", "1a", 0.6301, 1.0399, 0.9394], ["O", "1a", 0.438, 0.2163, 0.1594], ["O", "1a", 0.4232, 0.922, 0.3783], ["O", "1a", 0.5486, 0.3649, 0.3948], ["O", "1a", 0.5684, 0.6496, 0.1118], ["O", "1a", 0.7607, 0.8628, 0.2313], ["O", "1a", 0.7035, 0.0063, 0.5095], ["O", "1a", 0.7418, 0.3422, 0.6678], ["O", "1a", 0.8421, 0.2534, 0.1813], ["O", "1a", 0.9363, 0.557, 0.4088], ["O", "1a", 0.9056, 0.6513, 0.7209]], "relaxed_in": "r²SCAN+U (U = 3 eV on W)", "starting_structure": "a calculated one from the Materials Project"}, "values": {"filled_shells": {"W 5d": {"electrons_per_atom": 3.2, "centre_eV": -5.89, "lower_mark_eV": -7.2, "upper_mark_eV": -2.4}, "O 2p": {"electrons_per_atom": 5.0, "centre_eV": -4.32, "lower_mark_eV": -6.6, "upper_mark_eV": -2.5}}, "shares_within_0.3_eV_of_the_valence_band_top_percent": {"W 5d": 52, "O 2p": 40, "Sr 4d": 3, "the rest": 5}, "shares_within_0.3_eV_of_the_conduction_band_bottom_percent": {"W 5d": 63, "O 2p": 27, "Sr 4d": 5, "the rest": 4}, "shares_of_the_highest_filled_state_percent": {"W 5d": 51, "O 2p": 41, "Sr 4d": 4, "the rest": 4}, "shares_of_the_lowest_empty_state_percent": {"W 5d": 63, "O 2p": 26, "Sr 4d": 6, "the rest": 5}}, "ground_state": {"method": "r²SCAN+U", "program": "our DFT code", "energy_above_hull_meV_per_atom": 126, "magnetic_order": "none"}, "notes_on_the_results": {"notes": ["The remaining notes are on the crystal's structure and ground state.", "The crystal's relaxation moved far from the starting structure.", "Started from a learned potential's guess instead, DFT relaxes the crystal into another form, with space group P1 and 14.52 Å³ per atom, which is 7 meV per atom lower.", "Another structure of this formula, one from the Materials Project in space group P1 too but with its atoms arranged differently, lies 15 meV per atom below the crystal.", "The lowest calculated mixture of competing phases rests on the fitted energy of W, with which that metal's compounds are usually off by 0.1 eV for each of its atoms, and seldom by over 0.3. Alloys and other metal-rich compounds of W are left out in r²SCAN+U, and one of them might lower the mixture."]}, "run_times": {"this_property": ["Our DFT code, r²SCAN+U single point with density of states, 2 runs (29 atoms, 48 k-points, 448-point k-mesh for the density of states): 7.0 min each on 16 vCPUs (Intel Xeon).", "Of these, the runs added for the analysis of the shells (methods run: r²SCAN+U) used 1.9 vCPU-hours.", "Of these, the runs added for the analysis of the band edges (methods run: r²SCAN+U) used 1.9 vCPU-hours.", "A calculation may also rest on runs that weren't added for it."]}}